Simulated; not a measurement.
{"formula": "NdB6", "space_group": "Pm-3m", "property": "relaxed structure and ground state", "method": {"name": "PBE+D3", "program": "our DFT code", "in_general": "The crystal is relaxed with density functional theory in our DFT code, a plane-wave PAW code, using PBE+D3, with spin. That is PBE, a GGA functional, with the D3(BJ) correction for dispersion forces. DFT starts from a learned potential's guess (PET-MAD or PET-OMat) where that lies near the starting structure, and from the starting structure too where the guess goes far. A few collinear magnetic orders are tried wherever a moment survives, and the relaxation keeps the starting symmetry unless such an order lowers it. All this is at 0 K, for perfectly ordered crystals, without zero-point energy, spin–orbit coupling or a Hubbard U.", "caveats": ["Holding 4f in the core can leave false steps in formation energy against La and Lu, which keep it in the valence. We haven't measured them in PBE+D3. A frozen 4f shell overstates the lanthanides' contraction. In our r²SCAN tests against measured cells, insulators' volumes were typically 2% too large with Pr or Nd and 1 to 2% too small with Dy to Tm, against 0.5% too large with Y, La or Lu.", "Our PAW files hold the 4f electrons of Nd in the core, as those of a trivalent ion, so its 4f moments and levels are left out unless a method treats that shell by name."]}, "notes": ["Nd is calculated as trivalent, with its 4f electrons held in the core, so their moment and levels are left out. Its PAW file is pslibrary's, regenerated by Quantum ESPRESSO 7.5's atomic code with an added f projector that was set by agreement with VASP.", "Holding 4f in the core can leave false steps in formation energy against La and Lu, which keep it in the valence. We haven't measured them in PBE+D3. A frozen 4f shell overstates the lanthanides' contraction. In our r²SCAN tests against measured cells, insulators' volumes were typically 2% too large with Pr or Nd and 1 to 2% too small with Dy to Tm, against 0.5% too large with Y, La or Lu."], "values": {"volume_Å3_per_atom": 9.88, "density_g_per_cm3": 5.02, "formation_energy_eV_per_atom": -0.489, "band_gap_eV": 0.0, "magnetic_order_without_4f_moments": "none"}, "structure": {"cell": {"a": 4.104}, "sites": [["Nd", "1a", 0, 0, 0], ["B", "6f", 0.1993, 0.5, 0.5]], "relaxed_in": "PBE+D3", "starting_structure": "a measured one from the Crystallography Open Database", "before_relaxation": {"space_group": "Pm-3m", "cell": {"a": 4.128}, "sites": [["Nd", "1a", 0, 0, 0], ["B", "6f", 0.207, 0.5, 0.5]]}}, "measured": ["Measured at an unlisted temperature: a = 4.128 Å (Blum and Bertaut, Acta Crystallographica 7, 81, 1954; COD 2311004). The relaxed volume is 1.7% smaller. In the measured cell, the relaxed fractional coordinates put every atom within 0.04 Å of its measured place."], "notes_on_the_results": {"notes": ["Relaxed NdB₆: space group Pm-3m, 7 atoms in the primitive cell, 9.88 Å³ per atom, 5.02 g/cm³", "Neighbours: Nd has 24 B at 3.02 Å. B has 5 B (1 at 1.64 and 4 at 1.75 Å) and 4 Nd at 3.02 Å.", "Formation energy: −0.489 eV per atom, from double hcp Nd (space group P6_3/mmc) and α-rhombohedral B (space group R-3m).", "Magnetism: no moments survive from a start with parallel spins. Nd's 4f moment is left out, since its 4f electrons are held in the core.", "Band gap (PBE+D3): none, so it is a metal. The density of states at the Fermi level, averaged over about 0.1 eV, is 0.11 per eV per atom."]}, "run_times": {"this_calculation": ["Our DFT code, PBE+D3 single point, 4 runs (7 atoms): from 1 s (500 k-points, light settings) to 2 s (500 k-points, spin-polarised, light settings) on 4 vCPUs (AMD EPYC), summing to 7 s.", "Our DFT code, PBE+D3 relaxation (7 atoms, 9×9×9 k-mesh, 4 steps): 6 s on 4 vCPUs (AMD EPYC).", "Our DFT code, PBE+D3 single point with band energies (7 atoms, 686 k-points, bands at 140 k-points): 3 s on 4 vCPUs (AMD EPYC).", "s-dftd3, D3 dispersion energies at several volumes (7 atoms): 2 s on 4 vCPUs (AMD EPYC).", "Together these used 72 vCPU-seconds."]}}